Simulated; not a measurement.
{"formula": "CaLaMnFeO6", "space_group": "Pc", "property": "refractive index and optical absorption", "method": {"name": "r²SCAN+U by independent particles, moved to HSE06's gap, without excitons, local fields, phonons or spin–orbit coupling", "program": "dft", "known_error": "We have no test on magnets, and in our tests on 54 other crystals with direct gaps over 1.2 eV, it missed the refractive index measured below the gap by 3% on average."}, "notes": ["In a magnet one shift for all transitions is crude, and those within an ion's own shell, which colour many such crystals, are missing. r²SCAN+U misplaces the f levels of La, so the transitions from or to them are unreliable.", "The onsets share the error of HSE06's gap. In our tests on 44 magnetic insulators of 3d metals, HSE06 missed the measured gap, mostly an edge of absorption, by 0.7 eV on average, and was usually too wide.", "Coordinates of k are in the reciprocal axes of the conventional cell.", "The remaining notes are on the crystal's structure and ground state.", "In our tests on oxides, the gap in r²SCAN with a U missed measured ones by 0.5 eV on average, and was about as often too wide as too narrow.", "r²SCAN+U can choose the wrong magnetic order, or give one to a crystal that really has none."], "caution": "The crystal's structure or ground state is in some doubt; see the notes after the results.", "structure": {"cell": {"a": 5.427, "b": 5.438, "c": 9.385, "beta": 125.24}, "sites": [["Ca", "2a", 0, 0.2145, 0], ["La", "2a", 0.4877, 0.273, 0.4997], ["Mn", "2a", 0.2423, 0.2502, 0.7503], ["Fe", "2a", 0.7414, 0.2509, 0.2491], ["O", "2a", 0.0023, 0.4616, 0.7877], ["O", "2a", 0.0575, 0.0228, 0.2826], ["O", "2a", 0.4146, 0.472, 0.2118], ["O", "2a", 0.4812, 0.0319, 0.7174], ["O", "2a", 0.5588, 0.2595, 0.9944], ["O", "2a", 0.9363, 0.2359, 0.5051]], "relaxed_in": "r²SCAN+U (U = 1.7 eV on Mn and 2.5 eV on Fe)", "starting_structure": "a calculated one from the Materials Project"}, "values": {"refractive_index_at_long_wavelengths": 2.41, "electronic_permittivity": 5.81, "refractive_index_at_589_nm": 2.59, "refractive_index_at_589_nm_by_polarisation": {"nearly perpendicular to the ab plane": 2.59, "along b": 2.59, "at 6° from a": 2.6}, "birefringence_at_long_wavelengths": 0.014, "birefringence_at_589_nm": 0.017, "abbe_number": 8.8, "onset_of_direct_absorption_at_1_per_μm_eV": 3.29, "onset_above_band_gap_eV": 0.68, "onset_of_direct_absorption_at_10_per_μm_eV": 3.33, "direct_absorption_at_589_nm_per_μm": 0, "efficiency_of_an_ideal_solar_cell_0.5_μm_thick_by_direct_absorption_percent": 1.8}, "ground_state": {"method": "r²SCAN+U", "program": "dft", "energy_above_hull_meV_per_atom": 0, "magnetic_order": "ferromagnetic"}, "notes_on_the_results": {"notes": ["Every transition is moved up by 0.96 eV, which makes the least direct gap 3.29 eV, as in HSE06. The band gap in HSE06 is 2.61 eV, and without a phonon or the flip of a spin nothing is absorbed between the two.", "The transition across r²SCAN+U's least direct gap, at the zone-boundary point k = (0.5, 0, 0), is allowed: its Kane energy 2|p|²/m is 2.01 eV, as a mean over polarisations. That is summed over the 3 transitions within about 0.03 eV of the lowest. Another strong transition lies only 0.10 eV higher, and isn't counted.", "The polarisations' onsets lie close together: their spread, from where one reaches 1 per μm to where all do, is 0.01 eV.", "Up to 10 eV, the mean ε₂, smoothed, has peaks of 8.4 at 3.5 eV and 3.5 at 7.7 eV.", "Sunlight (AM1.5G) offers 4.9 mA/cm² above the band gap of 2.61 eV, of which a film 500 nm thick on a mirror, with no reflection at its front, absorbs 0.8 by direct transitions. With only the radiative loss of a perfect absorber with that gap, a film's efficiency would be 1.8%.", "The remaining notes are on the crystal's structure and ground state.", "The gap depends on the magnetic order: on the k-points of the final runs in r²SCAN+U, an order with opposed spins at +18.5 meV per Mn or Fe atom has a gap about 0.4 eV wider than the given order's."]}, "run_times": {"this_property": ["HSE06 single point with band energies (20 atoms, 36 k-points, bands at 11 k-points, spin-polarised): 2.2 min on 16 vCPUs (AMD EPYC).", "r²SCAN+U single point with independent-particle optics, 2 runs (20 atoms, 192 k-points, spin-polarised): 93 s (1 k-point for the optics, 82 empty bands) and 30 min (107 empty bands) on 16 vCPUs (AMD EPYC).", "Together these used 9.0 vCPU-hours."]}}